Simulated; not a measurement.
{"formula": "Ca2SnS4", "space_group": "Pnma", "property": "Mössbauer parameters", "of": {"nucleus": "119Sn"}, "method": {"name": "r²SCAN+rVV10", "program": "dft", "known_error": "In our tests its isomer shifts missed 27 measured ones by 0.12 mm/s on average, and its splittings were typically a quarter off, and too large for tin(II)."}, "notes": ["The parameters are for atoms at rest. Velocities are for the γ ray of 23.87 keV. The splitting has the sign of eQVzz, for the excited level's tabulated quadrupole moment Q of −132 mb (Stone, IAEA, INDC(NDS)-0833, 2021).", "The isomer shift is against CaSnO₃ or SnO₂, from the density at the nucleus by a straight line that is fitted to the measured shifts of 27 sites. How well it ranks similar crystals hasn't been tested.", "Spin–orbit coupling is left out, which can move the gradients at and beside Sn. In our tests it moved some heavy elements' by next to nothing, and Bi's in Bi₂Se₃ by over half.", "The remaining notes are on the crystal's structure and ground state.", "The gap in r²SCAN+rVV10 is typically 20 to 30% too narrow, by our tests."], "values": {"sites": {"Sn": {"isomer_shift_mm_per_s": 1.25, "quadrupole_splitting_mm_per_s": 0.34, "Vzz_1e21_V_per_m2": -3.92, "asymmetry": 0.44, "Vzz_axis": "towards a neighbouring S"}}}, "structure": {"cell": {"a": 13.865, "b": 8.154, "c": 6.542}, "sites": [["Ca", "4a", 0, 0, 0], ["Ca", "4c", 0.2284, 0.25, 0.4909], ["Sn", "4c", 0.4071, 0.25, 0.915], ["S", "4c", 0.0653, 0.25, 0.7393], ["S", "4c", 0.407, 0.25, 0.2766], ["S", "8d", 0.1695, 0.5212, 0.2484]], "relaxed_in": "r²SCAN+rVV10", "starting_structure": "a calculated one from the Materials Project"}, "ground_state": {"method": "r²SCAN+rVV10", "program": "dft", "energy_above_hull_meV_per_atom": 22, "magnetic_order": "none"}, "notes_on_the_results": {"notes": ["By Löwdin's projections, Sn's valence shell holds 1.13 s and 1.97 p electrons, of which the p orbital along the axis of Vzz holds 0.67 electrons, and the two across it 0.65 each on average. These counts move charge from anions to cations, so they compare only between sites with like neighbours, and to about 0.03 electron. In our tests an imbalance of under 0.2 electron followed the gradient poorly. In a few test crystals an s electron was worth about +3.6 mm/s of shift, and a p electron −0.4."]}, "run_times": {"this_property": ["r²SCAN+rVV10 single point with electric field gradients (28 atoms, 60 k-points): 13 s on 16 vCPUs (AMD EPYC).", "r²SCAN+rVV10 single point (28 atoms, 60 k-points): 23 s on 16 vCPUs (AMD EPYC).", "Together these used 9.6 vCPU-minutes."]}}